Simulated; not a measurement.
{"formula": "C7H7Br", "space_group": "P2_1", "property": "Bader charges", "method": {"name": "r²SCAN+rVV10, with Bader's analysis of the density", "program": "our DFT code", "known_error": "In our tests on over 100 crystals, our DFT code's and VASP's mean charges of an element differed by 0.01 e in the median, and by about 0.3 e at most, in perchlorates, where our DFT code's match a calculation with all the electrons."}, "notes": ["A Bader charge is not an oxidation state: in a salt it's usually smaller, and in an alloy it also counts how the atoms share the space.", "Our own script averages the atoms' charges, and gives any maximum of the density on a bond between two like atoms of a non-metal or metalloid to those atoms.", "The remaining notes are on the crystal's structure and ground state.", "In a crystal of molecules, the gap in r²SCAN+rVV10 was typically 35 to 45% narrower than by G₀W₀ in our tests."], "values": {"mean_charges_e": {"C": -0.03, "H": 0.06, "Br": -0.2}, "mean_basin_volumes_Å3": {"C": 10.7, "H": 6.4, "Br": 36.0}}, "structure": {"cell": {"a": 4.42, "b": 7.616, "c": 9.304, "beta": 95.1}, "sites": [["C", "2a", -0.0018, 0, 0.1764], ["C", "2a", 0.0285, 0.4705, 0.6778], ["C", "2a", 0.1369, 0.0729, 0.4254], ["C", "2a", 0.1891, 0.1313, 0.1336], ["C", "2a", 0.33, 0.2029, 0.3828], ["C", "2a", 0.3571, 0.2334, 0.2365], ["C", "2a", 0.4381, 0.8727, 0.8092], ["H", "2a", 0.113, 0.0521, 0.5392], ["H", "2a", 0.1334, 0.422, 0.9041], ["H", "2a", 0.1806, 0.3694, 0.6455], ["H", "2a", 0.2086, 0.1545, 0.0198], ["H", "2a", 0.2262, 0.883, 0.7409], ["H", "2a", 0.3939, 0.8631, 0.9221], ["H", "2a", 0.4628, 0.2813, 0.463], ["Br", "2a", 0.37, 0.6095, 0.2083]], "relaxed_in": "r²SCAN+rVV10", "starting_structure": "a measured one from the Crystallography Open Database"}, "ground_state": {"method": "r²SCAN+rVV10", "program": "our DFT code", "energy_above_hull_meV_per_atom": 122, "magnetic_order": "none"}, "notes_on_the_results": {"notes": ["The remaining notes are on the crystal's structure and ground state.", "Its volume ends 7% smaller than in the measured structure from which it began. The calculation leaves out thermal and zero-point expansion."]}, "run_times": {"this_property": ["Our DFT code, r²SCAN+rVV10 single point with Bader charges (30 atoms, 126 k-points): 21 s on 16 vCPUs (AMD EPYC)."]}}